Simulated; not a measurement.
{"formula": "Sr4MnTiO8", "space_group": "Cmmm", "property": "dielectric response", "method": {"name": "r²SCAN+U (U = 1.7 eV on Mn and 1.4 eV on Ti) finite displacements for the vibrations and the Born charges, by forces and Berry phases, and HSE06 perturbation theory for the electronic permittivity, at 0 K, in its magnetic order and averaged over that order's domains", "program": "dft", "known_error": "In our tests of this method on magnetic insulators in which HSE06 gave a value, most of them with a U, the electronic permittivity was typically 5% from the measured one (12 crystals, whose mean errors reached 10%), and the static one typically 7% (15, many measured at room temperature, whose mean errors reached 21%)."}, "notes": ["Perturbation theory here doesn't take r²SCAN with spin, so the electronic permittivity is HSE06's, on the same structure.", "The indices and the reflectance, at normal incidence, hold well below the gap and above the vibrations, and the polarisability is by Clausius and Mossotti's relation. A single permittivity is a mean over directions, and the single index and the reflectance follow from the mean electronic permittivity. The principal indices are listed lowest first, and the birefringence is their spread.", "Tensors have x along a and y in the plane of a and b, and a Born tensor is that of the atom at its site's listed position, with a row for each direction of the field. An element's sites are numbered in the structure's order.", "The listed frequencies are harmonic, at Γ and transverse, with each degenerate set given once. Stability away from Γ wasn't calculated.", "The remaining notes are on the crystal's structure and ground state.", "In our tests on oxides, the gap in r²SCAN with a U missed measured ones by 0.5 eV on average, and was about as often too wide as too narrow.", "r²SCAN+U can choose the wrong magnetic order, or give one to a crystal that really has none."], "values": {"static_permittivity": 24.9, "electronic_permittivity": 4.51, "ionic_permittivity": 20.4, "refractive_index": 2.12, "principal_refractive_indices": [2.1, 2.136, 2.137], "birefringence": 0.038, "reflectance_below_the_gap": 0.13, "electronic_polarisability_Å3_per_formula_unit": 23.8, "static_permittivity_tensor": [[29.3, 0, 0], [0, 15.8, 0], [0, 0, 29.7]], "electronic_permittivity_tensor": [[4.57, 0, 0], [0, 4.41, 0], [0, 0, 4.56]], "born_charges_e": [{"site": "Sr1", "mean": 2.5, "tensor": [[2.42, 0, 0], [0, 2.71, 0], [0, 0, 2.36]]}, {"site": "Sr2", "mean": 2.46, "tensor": [[2.34, 0, 0], [0, 2.64, 0], [0, 0, 2.4]]}, {"site": "Mn", "mean": 4.79, "tensor": [[5.35, 0, 0], [0, 3.71, 0], [0, 0, 5.32]]}, {"site": "Ti", "mean": 6.54, "tensor": [[7.26, 0, 0], [0, 5.09, 0], [0, 0, 7.28]]}, {"site": "O1", "mean": -2.36, "tensor": [[-1.82, 0, 0], [0, -3.43, 0], [0, 0, -1.82]]}, {"site": "O2", "mean": -2.62, "tensor": [[-2.08, 0, 0], [0, -3.69, 0], [0, 0, -2.09]]}, {"site": "O3", "mean": -2.82, "tensor": [[-3.58, 0, -1.81], [0, -1.32, 0], [-1.81, 0, -3.58]]}], "infrared_active_frequencies_cm-1": [123, 144, 147, 173, 173, 217, 244, 264, 274, 287, 307, 315, 318, 384, 435, 464, 466, 484, 553, 554], "permittivity_that_each_adds": [0.48, 1.03, 0.0, 2.99, 2.59, 1.36, 0.44, 1.5, 1.81, 1.06, 0.12, 2.07, 1.72, 2.24, 0.05, 0.0, 0.0, 0.02, 0.47, 0.47], "other_optical_frequencies_cm-1": [125, 125, 129, 139, 157, 164, 171, 207, 220, 289, 289, 335, 415, 422, 445, 488, 549, 587, 803], "highest_polar_longitudinal_frequency_cm-1": 750}, "structure": {"cell": {"a": 5.424, "b": 12.557, "c": 5.423}, "sites": [["Sr", "4i", 0, 0.3544, 0], ["Sr", "4j", 0, 0.1445, 0.5], ["Mn", "2a", 0, 0, 0], ["Ti", "2c", 0.5, 0, 0.5], ["O", "4i", 0, 0.1553, 0], ["O", "4j", 0, 0.342, 0.5], ["O", "8o", 0.2466, 0, 0.2461]], "relaxed_in": "r²SCAN+U (U = 1.7 eV on Mn and 1.4 eV on Ti)", "starting_structure": "a calculated one, made by putting other elements into a structure from the Materials Project or the Crystallography Open Database and relaxing it with the learned potential PET-OMat"}, "ground_state": {"method": "r²SCAN+U", "program": "dft", "energy_above_hull_meV_per_atom": 0, "magnetic_order": "antiferromagnetic"}, "notes_on_the_results": {"notes": ["Of the 20.4 that the ions add to the mean permittivity, 2.99 comes from the vibration at 173 cm⁻¹ (kinetic energy 43% O, 38% Sr and 11% Mn), 2.59 from that at 173 cm⁻¹ (40% O, 39% Sr and 12% Mn) and 2.24 from that at 384 cm⁻¹ (56% O, 27% Mn and 16% Ti). The lowest vibration that adds 0.1 or more is at 123 cm⁻¹ (94% Sr), and adds 0.48. The polar vibrations' mean frequency, weighted by what each adds and taken over inverse squares, is 220 cm⁻¹.", "The lowest optical vibration's kinetic energy is 94% Sr, and the highest one's 100% O.", "The structure's symmetry forbids piezoelectricity.", "For comparison, the crystal was relaxed again and calculated wholly in PBEsol, with a U of 3.9 eV on Mn. Its volume there is 1.7% smaller. Its gap on the k-mesh is then 1.74 eV. That gives a mean electronic permittivity of 5.37 and a static one of 26.2, with the lowest vibration at 119 cm⁻¹. That relaxation, and any run in PBEsol with phonons or Berry phases, count in this record's times, but not in its values."]}, "run_times": {"this_property": ["r²SCAN+U finite-difference Γ-point phonons with their ground state (28 atoms, 45 k-points, spin-polarised): 15 min on 16 vCPUs (Intel Xeon).", "r²SCAN+U single point with Berry-phase polarisation, 27 runs (28 atoms, 80 k-points, spin-polarised): 15 to 75 s each on 16 vCPUs, summing to 21 min.", "HSE06 single point (28 atoms, 12 k-points, spin-polarised): 41 s on 16 vCPUs (AMD EPYC).", "HSE06 DFPT permittivity and Born charges with their ground state (28 atoms, 12 k-points, further k-points of its own for the field's response, spin-polarised): 6.5 min on 32 vCPUs (AMD EPYC).", "PBEsol+U single point, 2 runs (28 atoms, spin-polarised): 35 s (36 k-points) and 75 s (120 k-points) on 4 vCPUs (Intel Xeon 6975P-C).", "PBEsol+U relaxation (28 atoms, 36 k-points, spin-polarised, 5 steps): 51 s on 4 vCPUs (Intel Xeon Platinum 8488C).", "PBEsol+U single point with band energies, 2 runs (28 atoms, 120 k-points, spin-polarised): 73 s (bands at 11 k-points) and 3.5 min (bands at 48 k-points) on 4 vCPUs.", "PBEsol+U DFPT Γ-point phonons, permittivity and Born charges with their ground state (28 atoms, 45 k-points, further k-points of its own for the field's response, spin-polarised): 10 min on 16 vCPUs (Intel Xeon).", "Together these used 16 vCPU-hours."]}}